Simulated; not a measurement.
{"formula": "KAu(IO3)4", "space_group": "C2", "property": "Mössbauer parameters", "of": {"nucleus": "197Au"}, "method": {"name": "r²SCAN", "program": "dft", "known_error": "Those of linear gold(I) were 11 to 38% too small, and those of square-planar gold(III) up to 1.9 mm/s off, most of all where the measured one is near zero."}, "notes": ["Spin–orbit coupling is left out, which can move the gradients at and beside Au and I. In our tests it moved some heavy elements' by next to nothing, and Bi's in Bi₂Se₃ by over half.", "The remaining notes are on the crystal's structure and ground state.", "In our tests on compounds of Rh, Ir, Pd, Pt or Au with oxygen or a halogen, the gap in r²SCAN was typically 30 to 50% narrower than HSE06's, which may itself be too wide."], "values": {"sites": {"Au": {"isomer_shift_mm_per_s": null, "quadrupole_splitting_mm_per_s": 1.48, "Vzz_1e21_V_per_m2": 13.8, "asymmetry": 0.19, "Vzz_axis": "along b"}}}, "structure": {"cell": {"a": 13.477, "b": 5.485, "c": 8.373, "beta": 108.96}, "sites": [["K", "2a", 0, -0.008, 0], ["Au", "2b", 0, 0.8187, 0.5], ["I", "4c", 0.1533, 0.506, 0.3423], ["I", "4c", 0.1786, 0.5553, 0.8341], ["O", "4c", 0.0263, 0.4297, 0.1983], ["O", "4c", 0.1029, 0.8366, 0.7308], ["O", "4c", 0.1177, 0.82, 0.4043], ["O", "4c", 0.15, 0.3466, 0.5291], ["O", "4c", 0.1984, 0.1473, 0.1888], ["O", "4c", 0.1962, 0.6819, 0.0409]], "relaxed_in": "r²SCAN", "starting_structure": "a calculated one from the Materials Project"}, "ground_state": {"method": "r²SCAN", "program": "dft", "energy_above_hull_meV_per_atom": 0, "magnetic_order": "none"}, "notes_on_the_results": {"notes": ["The parameters are for atoms at rest. Velocities are for the γ ray of 77.3 keV. The splitting has the sign of eQVzz, for the ground level's tabulated quadrupole moment Q of +547 mb (Stone, IAEA, INDC(NDS)-0833, 2021).", "At Au the isomer shift comes out as +0.73 mm/s.", "By Löwdin's projections in the DFT code, Au's d orbitals hold 8.98 electrons, and dxy + dx²−y² − (dxz + dyz)/2 − dz² is −0.73, with z along the axis of Vzz. These counts move charge from anions to cations, so they compare only between sites with like neighbours, and to about 0.03 electron. A positive imbalance makes Vzz more positive, but uneven p orbitals, which aren't counted, often outweigh it.", "The isomer shift is against a source in Pt, from the density at the nucleus by a straight line that is fitted to the measured shifts of 12 sites. It misses those by nearly a fifth of their range, so the shift isn't given as a value."]}, "run_times": {"this_property": ["r²SCAN single point with electric field gradients (18 atoms, 135 k-points): 42 s on 4 vCPUs (Intel Xeon).", "r²SCAN single point (18 atoms, 135 k-points): 15 s on 16 vCPUs (AMD EPYC).", "Together these used 6.8 vCPU-minutes."]}}